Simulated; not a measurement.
{"formula": "Al2O3", "space_group": "R-3c", "property": "doping limits", "method": {"name": "r²SCAN supercells of the charged native defects, at one k-point, corrected for their size, and set against HSE06's band edges, with the energies of some that come near setting a limit from a larger supercell of 190 atoms", "program": "VASP 6.6.1, with our DFT code for the band edges and the permittivity, and pydefect 0.10.1 for the correction", "known_error": "Where two crystals' limits differed by 0.75 eV or more, the one with the lower value had reached the higher measured carrier density in 26 of 26 p-type pairs, mostly against three oxides, and 36 of 47 n-type ones, and in wide gaps the limits can be too hopeful by 0.7 eV or more."}, "notes": ["The limits are from vacancies of Al and O; interstitial Al and O; the antisites O on Al and Al on O. Net charges are in brackets, with any spin. With its electrons paired, each is taken at its usual charges, or, if it has none, at growing charges of both signs, up to one that is too great for it, and beyond 4 only as far as its ions' full charges lead. Unpaired electrons are tried where one of those states has a level for them. A listed state needn't be the defect's stable one anywhere in the gap, and at a high charge may include carriers that the host traps beside it. The supercell has 80 atoms, and its images lie 9.5 Å apart. There, at one mean-value k-point, away from Γ, VASP relaxed 42 defect structures with PBEsol, and then, with r²SCAN, each defect's best at each charge that it held. A relaxation stops, often at its first step in the second functional, once it is predicted to gain under 4 meV more in the first or 8 meV in the second, and that gain is counted. One that runs out of steps may have up to 50 meV left. The size correction (after Kumagai and Oba) uses a static permittivity of 9.3 to 11.3 by axis.", "A limit is the Fermi level at which the first of these native defects costs nothing, and says nothing of whether a dopant dissolves or is shallow.", "The remaining notes are on the crystal's structure and ground state.", "The gap in r²SCAN is typically 20 to 30% too narrow, by our tests."], "caution": "Some of these results are doubtful; see the notes after them.", "structure": {"cell": {"a": 4.759, "c": 12.995}, "sites": [["Al", "12c", 0, 0, 0.1481], ["O", "18e", 0.3064, 0, 0.25]], "relaxed_in": "r²SCAN", "starting_structure": "a measured one from the Crystallography Open Database"}, "values": {"host_band_gap_eV": 8.09, "p_type_limit_above_valence_band_eV": 0.86, "n_type_limit_below_conduction_band_eV": 1.54, "growth_for_these_limits": "the best for each doping"}, "ground_state": {"method": "r²SCAN", "program": "our DFT code", "energy_above_hull_meV_per_atom": 0, "magnetic_order": "none"}, "notes_on_the_results": {"notes": ["Aligned by the mean electrostatic potential, HSE06's valence-band top lies 0.89 eV below r²SCAN's, and its conduction-band bottom 0.05 eV above r²SCAN's, whose gap is 7.16 eV with the supercell's settings. The chemical potentials are bounded by the crystal's competing phases, calculated in our DFT code with r²SCAN at 0 K, and by O₂ at 1000 K and 1 bar, with free energies from CODATA and the NIST-JANAF tables. Any lower form of its own formula is ignored.", "With r²SCAN, VASP also relaxed the defects that come within 0.2 eV of setting a limit in a larger supercell, of 190 atoms whose images lie 12.7 Å apart, and corrected them likewise. That changed their energies by −0.04 eV for interstitial Al (3+) and −0.20 eV for the Al vacancy (3−). The results include those changes, while the structures and the other defects' energies are the first cell's. The first cell alone gave a p-type limit of 0.85 eV and an n-type limit of 1.47 eV. In our tests, doubling the cell once more moved such defects' pinning levels by 0.03 eV on average, either way, and by 0.16 at most.", "p-type limit: 0.86 eV, counted from the valence-band top into the gap. With the Fermi level there, interstitial Al (3+) costs nothing. This is in the growth that favours p-type doping most, with chemical potentials, counted from the elements at 0 K, of −6.62 eV for Al and −1.10 eV for O, in equilibrium with O₂ gas at 1000 K and 1 bar.", "In that growth, with the Fermi level at the valence-band top, the formation energies, in the order in which the donors would pin it, are −2.58 eV for interstitial Al (3+), −1.27 eV for the O vacancy (2+), −0.43 eV for Al on O (5+), 1.10 eV for Al on O (4+, spin 1/2), 3.38 eV for Al on O (3+), 2.20 eV for the O vacancy (+, spin 1/2), 5.28 eV for interstitial Al (2+, spin 1/2), 5.99 eV for O on Al (2+, spin 1/2), 9.25 eV for Al on O (2+, spin 1/2), 6.79 eV for O on Al (+) and 15.36 eV for Al on O (+). Interstitial Al (3+) has 6 O at 1.86 Å.", "n-type limit: 1.54 eV, counted from the conduction-band bottom into the gap. With the Fermi level there, the Al vacancy (3−) costs nothing. This is in the growth that favours n-type doping most, with chemical potentials, counted from the elements at 0 K, of 0.00 eV for Al and −5.51 eV for O, in equilibrium with elemental Al.", "In that growth, with the Fermi level at the conduction-band bottom, the formation energies, in the order in which the acceptors would pin it, are −4.61 eV for the Al vacancy (3−), 0.20 eV for O on Al (5−), 0.86 eV for the Al vacancy (2−, spin 1/2), 2.67 eV for O on Al (4−, spin 1/2), 2.01 eV for interstitial O (2−), 4.89 eV for O on Al (3−), 9.14 eV for Al on O (3−), 8.08 eV for O on Al (2−, spin 1/2), 9.65 eV for Al on O (2−, spin 1/2), 6.01 eV for interstitial O (−, spin 1/2), 9.82 eV for Al on O (−) and 12.89 eV for O on Al (−). Around the Al vacancy (3−), its 6 nearest O (at first 1.86 to 1.97 Å away) move about 0.15 Å outwards.", "HSE06 often falls short in a gap this wide. DD-RSH-CAM, a hybrid whose exact exchange follows the crystal's screening in r²SCAN, puts the band edges 10.1 eV apart, by our DFT code and without spin–orbit coupling. In oxides that is often 0.5 eV or more too wide. With its edges in place of HSE06's, the same defects would give a p-type limit of 2.29 eV and an n-type limit of 2.07 eV. In our tests on four oxides and nitrides, published n-type limits lay within about 0.2 eV of DD-RSH-CAM's, and three p-type ones between the two hybrids'.", "O on Al (3+) is left out, since it doesn't hold that charge here, and takes electrons from the valence band or from distant atoms. Whether a defect holds a charge was tested only in PBEsol or r²SCAN, so a state that is left out might be held with the Fermi level between r²SCAN's band edge and HSE06's. The p-type limit lies beyond r²SCAN's own band edge, so such a state could pin the Fermi level sooner. A hole or an electron in a wide orbital that is made of a band's own states is taken to move with that band's edge from r²SCAN to HSE06. The formation energies above include that change, which is 0.05 eV for interstitial Al (2+, spin 1/2)."]}, "run_times": {"this_property": ["Our DFT code, r²SCAN single point (10 atoms, 100 k-points): 6 s on 4 vCPUs (Intel Xeon).", "Our DFT code, HSE06 single point with band energies (10 atoms, 4×4×4 k-mesh, bands at 1 k-point): 9 s on 16 vCPUs (AMD EPYC).", "Our DFT code, r²SCAN single point with band energies (10 atoms, 6×6×6 k-mesh, bands at 4 k-points): 5 s on 4 vCPUs (Intel Xeon).", "Our DFT code, r²SCAN DFPT Γ-point phonons, permittivity and Born charges with their ground state (10 atoms, 100 k-points, 100-point k-mesh for the density and further k-points of its own for the field's response): 9 s on 16 vCPUs (AMD EPYC).", "pydefect, finite-size charge corrections, 68 runs: 2 to 3 s each on 4 vCPUs, summing to 2.5 min.", "Our DFT code, r²SCAN DFPT permittivity and Born charges with their ground state (10 atoms, 100 k-points, 100-point k-mesh for the density and further k-points of its own for the field's response): 6 s on 4 vCPUs (AMD EPYC 9R45).", "Our DFT code, RPA@r²SCAN dielectric matrix at one q-point with its ground state (10 atoms, 9 k-points, 763 empty bands, 150 eV screening cutoff): 12 s on 4 vCPUs (Intel Xeon).", "Our DFT code, DD-RSH-CAM single point (10 atoms, 4×4×4 k-mesh): 7 s on 16 vCPUs (AMD EPYC).", "Our DFT code, DD-RSH-CAM's screened stand-in single point with band energies (10 atoms, 4×4×4 k-mesh, bands at 1 k-point): 6 s on 16 vCPUs (AMD EPYC).", "Its runs, timed or not, include those on the perfect crystal, and any on an element, but not those behind its hull of competing phases."]}}